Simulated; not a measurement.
{"formula": "Si", "space_group": "Pm-3n", "property": "elastic stiffness", "method": {"name": "r²SCAN, from the stresses under strains of about 1% with the atoms relaxed, at 0 K", "program": "dft", "known_error": "In our tests of r²SCAN on semiconductors and insulators without moments, the bulk modulus was typically 6% from the measured one (167 crystals), and the shear modulus 4%, mostly too high (57)."}, "notes": ["The constants are the independent ones, in Voigt's notation.", "The first three moduli are a polycrystal's, as Hill's means of Reuss's and Voigt's bounds, and they give the sound speeds and the Debye temperature. The hydrostatic bulk modulus is a single crystal's, in the limit of zero pressure. The minimum conductivity is Cahill's estimate of what vibrations alone would carry in the same solid fully disordered, at high temperature, and isn't the crystal's.", "An elastically stable crystal can still have unstable vibrations.", "The remaining notes are on the crystal's structure and ground state.", "The gap in r²SCAN is typically 20 to 30% too narrow, by our tests."], "caution": "The crystal's structure or ground state is in some doubt; see the notes after the results.", "structure": {"cell": {"a": 10.188}, "sites": [["Si", "6c", 0.25, 0, 0.5], ["Si", "16i", 0.1837, 0.1837, 0.1837], ["Si", "24k", 0, 0.3079, 0.1172]], "relaxed_in": "r²SCAN", "starting_structure": "a calculated one from the Alexandria database"}, "values": {"bulk_modulus_GPa": 82.2, "shear_modulus_GPa": 49.9, "young_modulus_GPa": 125, "poisson_ratio": 0.25, "elastically_stable": true, "elastic_constants_GPa": {"C11": 145, "C12": 51.1, "C44": 52.2}, "density_g_per_cm3": 2.03, "hydrostatic_bulk_modulus_GPa": 82.2, "bulk_modulus_bounds_GPa": [82.2, 82.2], "shear_modulus_bounds_GPa": [49.8, 50.0], "universal_anisotropy_index": 0.02, "bulk_over_shear_modulus": 1.65, "young_moduli_along_x_y_z_GPa": [118, 118, 118], "linear_compressibilities_along_x_y_z_per_TPa": [4.05, 4.05, 4.05], "longitudinal_sound_speed_km_per_s": 8.56, "transverse_sound_speed_km_per_s": 4.96, "mean_sound_speed_km_per_s": 5.51, "debye_temperature_K": 577, "minimum_lattice_thermal_conductivity_W_per_m_K": 1.3}, "measured": ["Measured on Si (diamond, Fd-3m): Debye temperature 650 K.", "Measured on Si (diamond, Fd-3m): Debye temperature 640 K (300 K).", "Measured on Si (Fd-3m): Debye temperature 640 K (bulk value).", "Measured on Si (diamond cubic, Fd-3m): Poisson's ratio 0.28 (300 K, (100) orientation).", "Measured on Si (cubic, Fd-3m): Poisson's ratio 0.28.", "Measured on Si (Fd-3m): Poisson's ratio 0.223 (isotropic aggregate from single-crystal elastic data).", "Measured on Si (Fd-3m): Young's modulus 160 GPa (300 K, nominal value).", "Measured on Si (Fd-3m): Young's modulus 162 GPa.", "Measured on Si (diamond cubic, Fd-3m): Young's modulus 179 GPa (298 K).", "Measured on Si (Fd-3m): bulk modulus 98 GPa (isothermal).", "Measured on Si (Fd-3m): bulk modulus 97.9 GPa (298 K, adiabatic, Voigt-Reuss-Hill average).", "Measured on Si (Fd-3m): bulk modulus 98.8 GPa (isothermal).", "Measured on Si (α): density 2.33 g/cm³ (298 K).", "Measured on Si (phase not stated): density 2.33 g/cm³ (p+ diffused layer).", "Measured on Si (Fd-3m): longitudinal speed of sound 9.04 km/s.", "Measured on Si (Fd-3m): longitudinal speed of sound 8600 m/s.", "Measured on Si (Fd-3m): shear modulus 68.1 GPa (Voigt average of single-crystal constants).", "Measured on Si (Fd-3m): shear modulus 66.6 GPa (isotropic aggregate from single-crystal elastic constants).", "Measured on Si (Fd-3m): shear modulus 66.6 GPa (isotropic aggregate from single-crystal elastic data).", "Measured on Si (cubic, Fd-3m): transverse speed of sound 5.344 km/s (0 K).", "Measured on Si (Fd-3m): transverse speed of sound 5.34 km/s."], "ground_state": {"method": "r²SCAN", "program": "dft", "energy_above_hull_meV_per_atom": 93, "magnetic_order": "none"}, "notes_on_the_results": {"notes": ["The remaining notes are on the crystal's structure and ground state.", "Another structure of this formula, a measured one (COD 4104917) in space group Fd-3m, lies 93 meV per atom below the crystal."]}, "run_times": {"this_property": ["r²SCAN relaxation in a fixed cell for the elastic constants, 2 runs (46 atoms, 3×3×3 k-mesh, 3 steps): 19 to 22 s each on 16 vCPUs (AMD EPYC)."]}}